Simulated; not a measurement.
{"formula": "GdPd5As", "space_group": "P4/mmm", "property": "band gap", "method": {"name": "HSE06, without phonons or spin–orbit coupling", "program": "dft", "known_error": "In our tests HSE06 closed several narrow gaps, of up to 0.3 eV, and an optical one of 0.75 eV. A zero can also be false where the real crystal has a lower symmetry."}, "notes": ["The run keeps the crystal's symmetry, so it could miss a gap that needs orbitals or charges to order.", "The remaining notes are on the crystal's structure and ground state.", "r²SCAN can choose the wrong magnetic order in a metal."], "caution": "The crystal's structure or ground state is in some doubt; see the notes after the results.", "values": {"band_gap_eV": 0.0}, "structure": {"cell": {"a": 4.095, "c": 7.129}, "sites": [["Gd", "1a", 0, 0, 0], ["Pd", "1c", 0.5, 0.5, 0], ["Pd", "4i", 0, 0.5, 0.2935], ["As", "1d", 0.5, 0.5, 0.5]], "relaxed_in": "r²SCAN", "starting_structure": "a guess, made by putting other elements into another crystal's structure, and relaxing or resizing it with learned potentials"}, "ground_state": {"method": "r²SCAN", "program": "dft", "energy_above_hull_meV_per_atom": 0, "band_gap_eV": 0.0, "magnetic_order": "antiferromagnetic", "kind_of_order_is_decided_in_this_method": false}, "notes_on_the_results": {"notes": ["The remaining notes are on the crystal's structure and ground state.", "The magnetic order is undecided, since the lowest states are too close to rank with confidence."]}, "run_times": {"this_property": ["HSE06 single point with band energies, 2 runs (14 atoms, 75 k-points, bands at 10 k-points, spin-polarised): 97 s to 3.1 min each on 16 vCPUs (Intel Xeon).", "PBEsol+U single point, 2 runs (14 atoms, 9 k-points, spin-polarised): 8 s each on 4 vCPUs (Intel Xeon).", "PBEsol+U search for the lowest filling of the orbitals (14 atoms, 9 k-points, spin-polarised, light settings): 7 s on 4 vCPUs (Intel Xeon).", "Together these used 77 vCPU-minutes."]}}